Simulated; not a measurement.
{"formula": "Rb3Ce3USe8", "space_group": "R-3m", "property": "a calculation that gave no result", "of": {"calculation": "an absorption spectrum", "settings": {"gap": "HSE06", "wavelength": 589, "thickness": 500}}, "method": {"name": "an absorption spectrum, for the crystal as relaxed in r²SCAN+rVV10", "program": "dft"}, "notes": ["The remaining notes are on the crystal's structure and ground state.", "r²SCAN leaves the 4f electron of trivalent Ce at the Fermi level, which can make an insulator a metal. A partly filled 4f shell has several states in r²SCAN, and a calculation can end in one that is up to 0.1 eV per atom above the lowest.", "A partly filled 5f shell has several states in r²SCAN, and a calculation can end in one that is up to 0.1 eV per atom above the lowest, with another gap and another ranking of the magnetic orders.", "The ground state's moments on uranium are the spins alone, without the orbital moments that spin–orbit coupling brings. The real moments on uranium, and their order, may be quite different, or they may vanish.", "The ground state's two gaps alone don't show whether spin–orbit coupling has inverted the bands.", "Beside the open 4f shell of trivalent Ce, Eu or Yb, the gap in r²SCAN+rVV10 usually opens at the 4f levels, and was 4 to 8 times too narrow in our tests on five oxides.", "r²SCAN+rVV10 can choose the wrong magnetic order, or give one to a crystal that really has none."], "caution": "The crystal's structure or ground state is in some doubt; see the notes after the results.", "structure": {"cell": {"a": 8.659, "c": 23.945}, "sites": [["Rb", "9d", 0.5, 0, 0.5], ["Ce", "9e", 0.5, 0, 0], ["U", "3a", 0, 0, 0], ["Se", "6c", 0, 0, 0.266], ["Se", "18h", 0.1604, 0.8396, 0.0652]], "relaxed_in": "r²SCAN+rVV10", "starting_structure": "a calculated one from the Alexandria database"}, "notes_on_the_results": {"notes": ["The electrons settled in another state when the spectrum was calculated.", "The remaining notes are on the crystal's structure and ground state.", "The magnetic order is undecided, since no other order was obtained on this structure.", "A distortion to a lower symmetry strains the crystal by up to 0.2% and shifts atoms by up to 0.02 Å, which is averaged out in the structure that is given."]}, "run_times": {"this_calculation": ["r²SCAN+rVV10 single point with independent-particle optics, with its SCF unconverged, 4 runs (15 atoms, 6×6×6 k-mesh, spin-polarised): from 12 min (137 empty bands) to 21 min (1 k-point for the optics, 69 empty bands) on 16 vCPUs, summing to 69 min.", "r²SCAN+rVV10 single point with independent-particle optics (15 atoms, 6×6×6 k-mesh, 1 k-point for the optics, 69 empty bands, spin-polarised): 32 min on 32 vCPUs (Intel Xeon).", "Together these used 35 vCPU-hours."], "relaxation_and_ground_state": ["The learned potential PET-OMat, first guess at the structure, which DFT may not use (15 atoms): 8 s on 4 vCPUs (Intel Xeon).", "r²SCAN+rVV10 single point, 2 runs (15 atoms, spin-polarised): 2.8 min (3×3×3 k-mesh, light settings) and 11 min (25 k-points) on 4 vCPUs (Intel Xeon).", "r²SCAN+rVV10 single point, 13 runs (spin-polarised): from 49 s (15 atoms, 4×4×4 k-mesh, light settings) to 15 min (30 atoms, 32 k-points, light settings) on 16 vCPUs, summing to 71 min.", "r²SCAN+rVV10 single point, 3 runs (spin-polarised): from 32 min to 52 min (both of those: 30 atoms, 108 k-points) on 32 vCPUs (Intel Xeon), summing to 2.0 h.", "r²SCAN+rVV10 relaxation, 5 runs (15 atoms, spin-polarised): from 4.8 min (108 k-points, 4 steps) to 23 min (48 k-points, 7 steps) on 16 vCPUs, summing to 65 min.", "r²SCAN+rVV10 relaxation, 2 runs (30 atoms, spin-polarised): 30 min (49 k-points, 5 steps) and 1.7 h (108 k-points, 4 steps) on 32 vCPUs (Intel Xeon).", "r²SCAN+rVV10 single point (15 atoms, 4×4×4 k-mesh, light settings): 22 s on 4 vCPUs (Intel Xeon).", "r²SCAN+rVV10 relaxation, with its SCF unconverged, 3 runs (spin-polarised): from 5.4 min (15 atoms, 48 k-points) to 17 min (30 atoms, 108 k-points) on 16 vCPUs (Intel Xeon), summing to 34 min.", "r²SCAN+rVV10 single point, with its SCF unconverged, 2 runs (spin-polarised): 11 min (30 atoms, 108 k-points) and 16 min (15 atoms, 6×6×6 k-mesh) on 16 vCPUs (Intel Xeon).", "r²SCAN+rVV10 single point with band energies, with its SCF unconverged, 4 runs (15 atoms, 6×6×6 k-mesh, spin-polarised): from 10 min (bands at 35 k-points) to 26 min (bands at 90 k-points) on 16 vCPUs (Intel Xeon), summing to 73 min.", "r²SCAN+rVV10 single point with band energies, 2 runs (15 atoms, 6×6×6 k-mesh, spin-polarised): 22 min (bands at 35 k-points) and 38 min (bands at 90 k-points) on 32 vCPUs (Intel Xeon).", "r²SCAN+rVV10 single point with band energies (15 atoms, 3×3×3 k-mesh, bands at 13 k-points, spin-polarised): 3.5 min on 16 vCPUs (Intel Xeon).", "HSE06 single point with band energies, with its SCF unconverged (15 atoms, 16 k-points, bands at 4 k-points, spin-polarised): 78 s on 16 vCPUs (AMD EPYC).", "HSE06 single point with band energies (15 atoms, 16 k-points, bands at 4 k-points, spin-polarised): 63 min on 16 vCPUs (Intel Xeon).", "HSE06 single point with band energies (15 atoms, 16 k-points, bands at 4 k-points, spin-polarised): 19 min on 32 vCPUs (Intel Xeon).", "PBEsol+U single point, with its SCF unconverged, 2 runs (15 atoms, 9 k-points, spin-polarised): 10 to 16 min each on 4 vCPUs (Intel Xeon).", "PBEsol+U single point (15 atoms, 9 k-points, spin-polarised): 4.9 min on 16 vCPUs (Intel Xeon).", "PBEsol+U single point (15 atoms, 9 k-points, spin-polarised): 45 s on 4 vCPUs (Intel Xeon).", "PBEsol+U search for the lowest filling of the orbitals (15 atoms, 9 k-points, spin-polarised, light settings): 3.5 min on 4 vCPUs (Intel Xeon).", "r²SCAN+rVV10+SOC single point with band energies, 2 runs (15 atoms, 3×3×3 k-mesh): 23 min (bands at 13 k-points) and 70 min (with a search for the band edges over many further k-points) on 16 vCPUs.", "Together these used 295 vCPU-hours."]}}